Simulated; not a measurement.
{"formula": "PaCu5", "space_group": "F-43m", "property": "spin–orbit splittings at the band edges", "method": {"name": "r²SCAN with spin–orbit coupling", "program": "dft", "known_error": "In our tests on 11 semiconductors with no atom heavier than tellurium, r²SCAN's split-off energies were typically 5% under the measured ones (in Carrier and Wei, arXiv:cond-mat/0403409), while its gaps are usually too narrow, and its spin splittings have had only one test against measurement (Sakano et al., arXiv:1205.3005)."}, "notes": ["The bands, and so the gap, were made self-consistent with spin–orbit coupling, with no atom moved.", "Coordinates of k are in the reciprocal axes of the conventional cell.", "The remaining notes are on the crystal's structure and ground state.", "Few compounds of Pa have been made, so a missing competing phase is likelier than usual.", "In an intermetallic compound, boride, carbide or silicide of a transition metal, the gap in r²SCAN can be too wide as well as too narrow."], "values": {"r²SCAN_gap_without_the_coupling_eV": 0.32, "r²SCAN_gap_with_the_coupling_eV": 0.22, "valence_top_at": "W", "conduction_bottom_at": "near k = (0.04, 0.04, 0.04)", "valence_spin_splitting_meV": 160, "conduction_spin_splitting_meV": 18}, "structure": {"cell": {"a": 6.983}, "sites": [["Pa", "4a", 0, 0, 0], ["Cu", "4c", 0.25, 0.25, 0.25], ["Cu", "16e", 0.6233, 0.6233, 0.6233]], "relaxed_in": "r²SCAN", "starting_structure": "a calculated one from the Alexandria database"}, "ground_state": {"method": "r²SCAN", "program": "dft", "energy_above_hull_meV_per_atom": 0, "magnetic_order": "none"}, "notes_on_the_results": {"notes": ["Without the coupling, neither edge is a threefold level that lies clear of the other bands, so no split-off energy is given.", "Spins at the valence edge: the band's two branches lie 160 meV apart. The edge is a valley away from the k-points at which time reversal makes them meet, so it has no linear coefficient. Of such points the band comes nearest to the edge at X, 87 meV lower, near which its branches part by 2αk, with α of 0.10 eV Å across [1 0 0] and next to nothing along it.", "Spins at the conduction edge: the band's two branches lie 18 meV apart. The edge lies 0.065 Å⁻¹ from Γ, where time reversal makes them meet, and 9.7 meV lower than the band there. At Γ the level is fourfold, or nearly, so no one linear coefficient describes it. In the directions that were tried, a step of 0.004 Å⁻¹ parts the two levels nearest the gap as an α of up to 0.13 eV Å would, which doesn't count."]}, "run_times": {"this_property": ["r²SCAN+SOC single point with band energies (6 atoms, 6×6×6 k-mesh, with a search for the band edges over many further k-points): 14 s on 16 vCPUs (Intel Xeon)."]}}